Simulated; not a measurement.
{"formula": "Pd12GaSb3", "space_group": "P4/mmm", "property": "electric field gradients and quadrupole couplings", "method": {"name": "r²SCAN", "program": "dft", "known_error": "In our tests on 74 crystals, 83 quadrupole couplings of various elements lay typically 10% from the measured ones, and within 25% four times in five, though small ones can be far off."}, "notes": ["Spin–orbit coupling is left out, which can move the gradients at and beside Sb. In our tests it moved some heavy elements' by next to nothing, and Bi's in Bi₂Se₃ by over half."], "caution": "Some of these results are doubtful; see the notes after them.", "structure": {"cell": {"a": 4, "c": 15.848}, "sites": [["Pd", "1a", 0, 0, 0], ["Pd", "1b", 0, 0, 0.5], ["Pd", "2g", 0, 0, 0.2481], ["Pd", "4i", 0, 0.5, 0.119], ["Pd", "4i", 0, 0.5, 0.3733], ["Ga", "1c", 0.5, 0.5, 0], ["Sb", "1d", 0.5, 0.5, 0.5], ["Sb", "2h", 0.5, 0.5, 0.2414]], "relaxed_in": "r²SCAN", "starting_structure": "a calculated one from the Alexandria database"}, "values": {"sites": null}, "ground_state": {"method": "r²SCAN", "program": "dft", "energy_above_hull_meV_per_atom": 48, "magnetic_order": "none"}, "notes_on_the_results": {"notes": ["The gradients are for atoms at rest. Vzz is the tensor's principal value of largest size, in 10²¹ V/m², and η its asymmetry. C_Q is the size of eQVzz/h, for ¹²¹Sb, which has spin 5/2 and Q = −543 mb (Stone, IAEA, INDC(NDS)-0833, 2021). A site's number counts its element's sites in the structure's order. None is given as a value, since a gradient at Sb didn't settle.", "The gradient at Sb1 didn't settle, since its Vzz of about +0.93 changes by 0.24 on a coarser mesh of k-points.", "At Sb2, Vzz = +2.07 along c and η = 0, so ¹²¹Sb has C_Q = 27.2 MHz and its highest NQR line at 8.16 MHz. A coarser mesh of k-points changes it by 8%.", "By Löwdin's projections, Sb2's p orbital along the axis of Vzz holds 1.01 electrons, and the two across it 1.04 each on average. These counts move charge from anions to cations, so they compare only between sites with like neighbours, and to about 0.03 electron. In our tests an imbalance of under 0.2 electron followed the gradient poorly.", "Vzz at other sites: Pd1 −6.14, Pd2 −9.04, Pd3 −8.94, Pd4 −8.16, Pd5 −9.12, Ga −0.06.", "At another element's site that isn't called unsure, a coarser mesh of k-points may change the gradient by up to a quarter, or by 0.04 × 10²¹ V/m² where it is small."]}, "run_times": {"this_property": ["r²SCAN single point with electric field gradients (16 atoms, 726 k-points): 8 s on 16 vCPUs (AMD EPYC).", "r²SCAN single point with electric field gradients (16 atoms, 392 k-points): 1.7 min on 4 vCPUs (Intel Xeon).", "r²SCAN single point (16 atoms, 864 k-points): 39 s on 16 vCPUs (Intel Xeon).", "Together these used 19 vCPU-minutes."]}}